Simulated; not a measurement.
{"property": "adsorption energy", "adsorbate": "CH3F", "adsorbate_name": "fluoromethane", "adsorbate_formula": "CH3F", "surface": "bare NiAl(110)", "series": ["Adsorption of the fluoromethanes on bare NiAl(110), changing the number of F", "Adsorption of compounds of C on bare NiAl(110), changing the ligands", "Adsorption of CH3F on bare silicides and aluminides, changing the compound"], "definition": "The energy of the slab with one adsorbate, less those of the relaxed clean slab and the free adsorbate, so that a negative one means binding. It has no zero-point, thermal or spin–orbit term.", "method": "Plane-wave PAW DFT, with a dipole correction and Gaussian smearing of 0.2 eV, extrapolated to none. r²SCAN+rVV10 relaxed the slabs at a cutoff of 570 eV with a shifted 2×2 mesh, and their energies are single points with a Γ-centred 3×3 mesh. rev-vdW-DF2 and vdW-DF2 each relaxed the lowest structure and its references again, with no search of its own (so a looser form may be lower in it) and with the slab scaled to its own lattice, at 510 eV (570 for vdW-DF2). The free adsorbate is in a box, at Γ with 0.01 eV of smearing. The DFT code's cutoffs are the middle of a smooth edge, and its single points have its search for lower electronic states. The slab's runs have no spin.", "slab": "The slab was cut from the bulk crystal, with 4 atomic layers. The lowest 2 are held at the bulk's places. Its cell has 32 Ni and 32 Al, and one adsorbate on one side, which is 1.08 per nm².", "search": "The learned potential PET-MAD with D3 and another learned potential proposed poses from 208 starts and 48 further moves. DFT took a few steps in 10 trials, and went on to relax 4. The search was for the whole molecule, and didn't look for its reactions, whose products may lie much lower. Starts were put in contact, so a barrier may lie between the gas and a structure here.", "known_errors": "Against 16 measured energies of NH₃ and small organic molecules on Cu, Ag, Au and Pt, r²SCAN+rVV10 failed our check. It missed them by 0.22 eV on average (31% of their mean), always binding too strongly, and changes between like cases by 0.22 eV (42%). The other methods' errors in the energies were 11% in rev-vdW-DF2, 34% in vdW-DF2 and 55% in RPBE (4 cases). None of those adsorbates had F. Against the RPA on its own structures, on Cu, Ru, Mo and TiN, r²SCAN+rVV10 bound molecules more strongly by 0.42 eV on average (44%, in 38 cases), and atoms and radicals by 0.45 eV (12%, in 17). rev-vdW-DF2 did so by 21% and 13%. In 70 random cases, two searches that were at least as thorough as this one differed by over 0.05 eV in five (by up to 1.2 eV, or about 50%), and in a sixth only one of them found a minimum with the molecule whole. So a lower structure is missed in a few per cent or more. In 25 cases, 1.3 to 2 times the area moved the energy by 0.02 eV on average (1%), and 0.19 at most. On ten metallic faces two more held layers moved CO's and O's energies by 0.06 eV on average (2%), and by 0.13 at most.", "adsorption_energy_eV": {"r²SCAN+rVV10": -0.32, "rev-vdW-DF2": -0.25, "vdW-DF2": -0.23}, "agreement": "The 3 functionals agree on the sign. They span 0.09 eV, or 28% of r²SCAN+rVV10's value.", "in_r²SCAN+rVV10": {"geometry": {"about": "A bond here is a distance within 0.4 Å of the sum of two covalent radii, or 0.3 Å with H, and a partial one within about 0.7 Å.", "binding": "Its F is near enough to the surface's Al for a long or partial bond.", "bonds_to_the_surface": {"adsorbate F (which had bonds to 1 C) to surface Al": {"ang": [2.18], "bond_index_ICOBI": [0.18]}}, "height_of_its_lowest_F_over_the_outermost_Al_and_Ni_ang": 2.38, "its_most_changed_bonds_free_and_adsorbed_ang": {"C–F": [[1.386, 1.43]], "C–H": [[1.09, 1.086], [1.091, 1.088], [1.09, 1.088]]}, "largest_move_in_the_slab_but_for_H_ang": {"Al": 0.11}, "shortest_distance_to_its_periodic_images_ang": 8.0}, "parts_of_the_energy_eV": {"straining_the_slab": 0.03, "straining_the_adsorbate": 0.03, "joining_the_two_in_those_shapes": -0.38}, "rVV10's_term_within_the_whole_eV": -0.15, "bader_charges_e": {"net_on_the_adsorbate's_atoms": -0.09, "at_its_closest_bonds_before_and_after": {"adsorbate F (which had bonds to 1 C)": [-0.67, -0.74], "surface Al": [1.51, 1.72]}}, "dipole_of_the_free_adsorbate_debye": 1.76, "work_function_clean_and_covered_eV": [4.87, 4.01], "vibrations": {"about": "Harmonic and unscaled. The slab is fixed. Modes against the surface are rough, and those under 100 cm⁻¹ aren't listed.", "free_per_cm": [3110, 3108, 3020, 1490, 1489, 1478, 1195, 1195, 1053], "adsorbed_per_cm": [3170, 3152, 3044, 1474, 1464, 1450, 1175, 1175, 913, 180, 104, 102], "change_of_zero_point_energy_on_adsorption_eV": 0.03}, "structure": {"about": "In Å, from the slab's nearest atom, with z along the outward normal.", "cell_ang": [[11.43, 0.0, 0.0], [-5.715, 8.082, 0.0], [0.0, 0.0, 23.0]], "adsorbate": ["C -0.01 -1.11 3.02", "H -0.92 -1.67 2.79", "H -0.01 -0.73 4.04", "H 0.88 -1.68 2.79", "F 0.00 0.05 2.18"], "nearest_atoms_of_the_slab": ["Al 0.00 0.00 0.00", "Ni -1.43 -2.02 -0.31", "Ni 1.43 -2.02 -0.31", "Ni -1.43 2.02 -0.31", "Ni 1.43 2.02 -0.31", "Al -2.86 0.00 -0.12", "Al 2.86 0.00 -0.12", "Al 0.00 -4.04 -0.12", "Al -2.86 -4.04 -0.11", "Al 2.86 -4.04 -0.11"]}}, "as_the_other_functionals_relaxed_it": {"rev-vdW-DF2": {"lattice_longer_by_percent": 0.8, "distance_from_its_F_to_Al_ang": 2.33}, "vdW-DF2": {"lattice_longer_by_percent": 2.8, "binding": "No atom of it is within bonding distance of the surface, and it has no ordinary hydrogen bond.", "distance_from_its_F_to_Al_ang": 2.72}}, "orbital_levels_from_the_vacuum_eV": {"about": "An empty level within 1.2 eV of the vacuum is left out.", "r²SCAN+rVV10": {"free_adsorbate": {"highest_filled": -8.42}}}, "runs_below": "They are those on the slab with its adsorbate, and any that ran out of memory. The references' had like inputs, and are left out with their warnings. The first steps were stopped after six on purpose, which the DFT code can call a failure.", "run_times": ["relaxations with a learned potential, and not DFT (69 atoms): 21 s on one shared H100.", "search for poses with the learned potential PET-MAD-S 1.6.0 and D3 (69 atoms): 724 s on 16 vCPUs (AMD EPYC).", "r²SCAN+rVV10 first steps from several poses in the DFT code, 3 runs (69 atoms): 205 to 345 s each on 8 vCPUs (AMD EPYC).", "r²SCAN+rVV10 relaxation, 3 runs (69 atoms): 38 to 669 s each on 8 vCPUs (AMD EPYC, Intel Xeon).", "r²SCAN+rVV10 forces at displaced structures, for vibrations, in the DFT code (69 atoms): 1,104 s on 8 vCPUs (AMD EPYC).", "r²SCAN+rVV10 single point, 3 runs (69 atoms): 276 to 305 s each on 8 vCPUs (AMD EPYC, Intel Xeon).", "rev-vdW-DF2 relaxation (69 atoms): 367 s on 8 vCPUs (AMD EPYC).", "rev-vdW-DF2 single point (69 atoms): 111 s on 8 vCPUs (Intel Xeon).", "vdW-DF2 relaxation (69 atoms): 195 s on 8 vCPUs (AMD EPYC).", "vdW-DF2 single point (69 atoms): 105 s on 8 vCPUs (AMD EPYC)."]}